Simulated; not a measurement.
{"film": "amorphous sp²-bonded BN", "gas": "N₂", "method": "Plane-wave PAW DFT in VASP 6.6.1, at Γ, in fixed periodic cells with one neutral molecule or atom of the gas. The learned potential PET-MAD-S 1.6, with D3, proposed the sites and paths, and chose the optimiser's steps. Any structure here was then relaxed on r²SCAN+rVV10's own forces, with a cutoff of 400 eV and VASP's standard PAW datasets for most non-metals. Those settings also gave the vibrations, and leave multiple bonds such as N₂'s about 1% too long. Energies are single points at those structures, with more accurate datasets and a cutoff of 600 eV, in r²SCAN+rVV10, rev-vdW-DF2, PBE0-D3(BJ) and r²SCAN. The last lacks long-range dispersion, and any of them may prefer another site or path than the first's. Spin is assumed to be absent. Energies have no zero-point or thermal term, unless they say so.", "cells": "The film is modelled by 5 periodic cells, with no surface, which were chosen from 12 for a low energy and a wide gap. Each was built from chosen groups, with no dangling bond, by Wooten, Winer and Weaire's bond switching on our own rough springs, at a chosen 2.1 g/cm³, so its chemistry is assumed, and a deposited film has more defects. The learned potential PET-MAD-S 1.6 then relaxed each, with or without a brief anneal, and kept whichever of 20 or more local disturbances lowered it, and r²SCAN+rVV10 relaxed it to zero stress. This case tried 5 of them, with their atoms relaxed again in VASP.", "check_against_measurements": "This case has no verdict of its own. r²SCAN+rVV10's medians, with zero-point energy, were compared with measurements by marks that were set beforehand. Plain, melt-quenched amorphous SiO₂ passes, against silica glass. For He, Ne, H₂, O₂, Ar and N₂ the barriers to diffusion are off by 0.11 eV (14%) on average, and the permeabilities, at 200 to 1,000 °C, by a factor of 5. With Kr too, the permeabilities' activation energies are off by 0.16 eV (19%). Ar's barriers are too high, and O₂'s and N₂'s too low. SiO₂ of ordinary density that was built by bond switching is too open: its permeabilities are about 30 times too high, and their activation energies just miss their mark of 25%. A looser set of four barriers to diffusion, whose real films may differ from these cells, is off by 44%, and misses its mark of 35%. He's in amorphous ZrSiO₄ is within 1%, and water's is too low by under 10% in SiO₂ and by about a quarter in porous SiCOH, but H₂'s in hydrogenated carbon is six times too high. Against membranes that probably have pores or defects, with no mark, the activation energies of He and H₂ in SiC:H are six to eight times too high, and in the most methylated SiCOH, He's is about 20% too high and CO₂'s a third of the measured one. So a deposited film may pass a gas far more easily than these cells do.", "known_errors": "These are of the barrier to permeation in r²SCAN+rVV10, with percentages of the values' mean size. A case's cells scatter by 0.42 eV (37%) on average, as a standard deviation, so a median of five is itself rough. In cells of 22 films, nearly all of light elements, eight k-points or single points in a second code (our DFT code) each moved it by under 0.01 eV (under 1%) on average. Relaxing at the final settings moved it by 0.02 eV (1%), mostly through one cell that fell by a fifth. In the learned potential, eight copies of the cell with one molecule lowered it by 0.04 eV (3%) on average, and by up to 0.12 eV, in the 20 that converged. A harder search from another seed gave the same value, to 0.03 eV, in 24 of 28 cells, a lower one in two, a higher one in one, and no path in one. ", "film_alone": {"atoms_in_a_cell": {"B": 66, "N": 66}, "density_g_per_cm3": 2.12, "median_gap_at_Γ_eV": {"r²SCAN+rVV10": 2.46, "rev-vdW-DF2": 1.95, "PBE0-D3(BJ)": 4.1, "r²SCAN": 2.49}}, "definitions": "A cell's path is the lowest that was found on which the gas can go on without end, in any one direction, through the periodic film. A window is a narrow place between two voids, and a top is a maximum of the energy along a path. The barrier to permeation is the highest top's energy minus the free gas's, and is negative where the whole path lies below that. The barrier to diffusion is that top's energy minus the cell's lowest site's, for a gas that has come to equilibrium among the sites. The gas has to stay whole, with no new covalent bond, though it may bind to a metal's ion, and H₂O, NH₃, HF and H₂ to any cation. Nothing here includes pinholes, cracks, grain boundaries, pores wider than a cell or transport after a reaction, any of which can carry far more in a real film. The potential searched the windows, dropping any hop in which the gas reacts, and it alone shows that a path joins up. DFT converged those of its tops that could be the highest, and their rivals, and then relaxed to both sides of the highest. A ring is a loop of the film's bonds at that top. The gas is followed in straight lines from the top to the minima on both sides, and may cross the smallest ring well before or after the top, which counts only if that ring is still whole. A larger ring is also named if one was found around the gas at the top. A top's lowest vibration is taken for the one along the path, and is left out. The gas's vibrations are harmonic, with the film held. One whose force constant is negative or under 0.05 eV/Å² is listed as soft, and is raised to that wherever it's used. The film's strain energy is that of its atoms as they stand, with the gas taken away, minus the relaxed film's. Two of the film's atoms count as bonded up to 0.33 Å beyond their covalent radii's sum, but not a metal to a metal, Si or Ge, nor two cations that only share an edge. A bond is listed as broken or made only if their distance also changes by more than 0.5 Å.", "cells_with_a_value": 3, "doubts": ["Some of these results are doubtful; see the notes after them."], "median_barrier_to_permeation_eV": {"r²SCAN+rVV10": 1.6, "rev-vdW-DF2": 1.65, "PBE0-D3(BJ)": 1.67, "r²SCAN": 1.91}, "methods_with_dispersion_agree_on_that": {"on_the_sign": true, "spread_eV": 0.07, "as_a_percent_of_r²SCAN+rVV10's": 4}, "median_barrier_to_diffusion_eV": {"r²SCAN+rVV10": 1.56, "rev-vdW-DF2": 1.55, "PBE0-D3(BJ)": 1.56, "r²SCAN": 1.54}, "r²SCAN+rVV10's_medians_with_the_gas's_zero-point_energy_eV": {"permeation": 1.66, "diffusion": 1.58}, "rough_permeability": {"about": "By transition-state theory at each cell's highest top alone: (kT/h) × (q_top/q_gas) × exp(−E/kT) × L²/(3V) ÷ RT. E is the barrier to permeation with no zero-point energy, L the path's repeat and V the cell's volume. q_top is the partition function of the gas's vibrations there, less the lowest, and q_gas the free ideal gas's in a unit volume, both from the bottoms of their wells. Every method takes r²SCAN+rVV10's vibrations. For a dilute gas, the flux through a film is this times the difference in pressure, divided by the thickness. It leaves out other paths and tops, tunnelling, the film's own motion and any change in the film on heating. It's therefore uncertain by a power of ten at best, and by many where the barrier is high, the film is cold or the cells differ.", "median_log10_of_mol_per_m_s_Pa": {"25 °C": {"r²SCAN+rVV10": -43.5, "rev-vdW-DF2": -44.4, "PBE0-D3(BJ)": -44.6, "r²SCAN": -48.7}, "200 °C": {"r²SCAN+rVV10": -33.1, "rev-vdW-DF2": -33.7, "PBE0-D3(BJ)": -33.9, "r²SCAN": -36.4}, "400 °C": {"r²SCAN+rVV10": -27.8, "rev-vdW-DF2": -28.2, "PBE0-D3(BJ)": -28.4, "r²SCAN": -30.2}}, "r²SCAN+rVV10's_in_each_cell": {"25 °C": [-43.5, -110.6, -35.8], "200 °C": [-33.1, -75.7, -28.1], "400 °C": [-27.8, -58.1, -24.2]}}, "by_cell": {"cell 2": {"search": "The potential tried 71 windows and relaxed 12 hops among 16 sites, in 15,799 force calls. The path repeats after 11.0 Å. DFT was run at 2 of its 4 tops, and at 0 of rival paths. It found a dip beside the highest, and so searched on beyond that.", "highest_top": {"energy_above_the_free_gas_eV": {"r²SCAN+rVV10": 1.6, "rev-vdW-DF2": 1.65, "PBE0-D3(BJ)": 1.67, "r²SCAN": 1.91}, "r²SCAN+rVV10": {"it_is": "a converged saddle", "zero-point_energy_above_the_free_gas's_eV": 0.06, "gas's_wavenumbers_per_cm": [170, 220, 360, 390, 2350], "gas's_bonds_Å": [1.121], "nearest_contacts_Å": "N···B 1.97, N···N 2.27, N···N 2.50, N···N 2.52, N···B 2.80, N···N 2.81", "gas's_Bader_charge": -0.15, "from_its_centre_to_the_untouched_film's_nearest_atom_Å": 2.1, "film's_largest_move_Å": "N 0.34", "film's_strain_energy_eV": 0.6, "film's_bonds_changed": "none", "gas's_atoms_from_its_centre_Å": "N -0.52 0.17 -0.12; N 0.52 -0.17 0.12", "film's_atoms_within_4_Å_of_that_centre": "B -1.14 0.18 -1.99; N 0.32 -0.23 2.38; N -0.64 -1.22 -2.21; N -0.28 1.35 -2.30; B 0.79 -1.43 -2.36; B -0.92 0.36 2.75; B 0.96 2.69 0.74; N 1.61 -0.27 -2.52; N 1.63 1.84 1.75; N 1.32 2.64 -0.67; B 1.36 0.79 2.64; B 0.40 -1.64 2.59; B 0.19 2.61 -1.68; B -2.66 -1.77 0.13; B 0.93 0.89 -3.01; N 0.16 -2.82 1.69; N -1.20 1.76 2.52; N -2.62 0.24 -2.21; B -1.60 -2.33 -2.10; N -3.50 -0.59 0.04; N -2.24 -2.44 1.37; N -2.57 -2.50 -1.12; N 1.46 -2.71 -2.42; N 0.11 3.74 1.34; B -1.14 -3.45 1.63; B -3.72 -0.19 -1.41"}}, "barrier_to_diffusion_eV": {"r²SCAN+rVV10": 1.56, "rev-vdW-DF2": 1.55, "PBE0-D3(BJ)": 1.56, "r²SCAN": 1.54}, "the_step_across_that_top_in_r²SCAN+rVV10": {"gas's_move_Å": 3.1, "film's_largest_move_Å": 0.3, "smallest_ring_found_that_the_gas_passes_through": "B₈N₈", "top_above_the_minima_on_its_two_sides,_at_the_relaxations'_settings_eV": [0.01, 1.57]}}, "cell 4": {"search": "The potential tried 71 windows and relaxed 14 hops among 21 sites, in 18,356 force calls. The path repeats after 11.0 Å. DFT was run at 2 of its 4 tops, and at 0 of rival paths.", "highest_top": {"energy_above_the_free_gas_eV": {"r²SCAN+rVV10": 5.51, "rev-vdW-DF2": 5.3, "PBE0-D3(BJ)": 5.62, "r²SCAN": 5.84}, "r²SCAN+rVV10": {"it_is": "a converged saddle", "zero-point_energy_above_the_free_gas's_eV": 0.09, "gas's_wavenumbers_per_cm": [400, 460, 490, 500, 2160], "gas's_bonds_Å": [1.137], "nearest_contacts_Å": "N···B 1.95, N···B 2.18, N···N 2.23, N···N 2.24, N···B 2.29, N···N 2.32", "gas's_Bader_charge": -0.27, "from_its_centre_to_the_untouched_film's_nearest_atom_Å": 1.93, "film's_largest_move_Å": "N 0.43", "film's_strain_energy_eV": 0.97, "film's_bonds_changed": "none", "gas's_atoms_from_its_centre_Å": "N -0.12 -0.18 -0.53; N 0.12 0.18 0.53", "film's_atoms_within_4_Å_of_that_centre": "B -0.44 -1.46 1.42; N 2.14 -0.04 -0.41; B 1.51 1.13 -1.13; N -1.92 1.10 -0.22; B -2.15 -0.04 0.72; B 1.77 -1.46 -0.02; N 0.43 2.12 -0.80; N -1.68 -1.49 0.59; N 0.87 -1.96 1.02; B -0.95 2.18 -0.17; N -0.69 -0.99 2.74; B -2.97 0.90 -1.15; N -2.64 0.38 2.02; B -2.20 -2.74 0.20; B 3.55 0.06 -0.24; N -2.72 0.09 -2.29; N 2.26 1.51 -2.34; B 1.66 -2.38 2.17; B -1.98 -0.40 3.06; N 2.74 -2.43 -0.55; B 0.43 3.24 -1.75; B 0.39 -0.85 3.66; N -1.52 3.48 0.27; B -1.85 0.40 -3.40"}}, "barrier_to_diffusion_eV": {"r²SCAN+rVV10": 5.92, "rev-vdW-DF2": 5.68, "PBE0-D3(BJ)": 5.97, "r²SCAN": 5.95}, "the_step_across_that_top_in_r²SCAN+rVV10": {"gas's_move_Å": 7.0, "film's_largest_move_Å": 0.1, "smallest_ring_found_that_the_gas_passes_through": "B₅N₅", "top_above_the_minima_on_its_two_sides,_at_the_relaxations'_settings_eV": [5.54, 5.76]}}, "cell 5": {"search": "The potential tried 71 windows and relaxed 13 hops among 16 sites, in 16,075 force calls. The path repeats after 11.2 Å. DFT was run at 1 of its 4 tops, and at 0 of rival paths.", "highest_top": {"energy_above_the_free_gas_eV": {"r²SCAN+rVV10": 1.17, "rev-vdW-DF2": 1.2, "PBE0-D3(BJ)": 1.19, "r²SCAN": 1.49}, "r²SCAN+rVV10": {"it_is": "a converged saddle", "zero-point_energy_above_the_free_gas's_eV": 0.05, "gas's_wavenumbers_per_cm": [120, 160, 250, 320, 2490], "gas's_bonds_Å": [1.111], "nearest_contacts_Å": "N···N 2.48, N···N 2.53, N···N 2.76, N···B 2.82, N···N 2.86, N···B 2.88", "gas's_Bader_charge": -0.05, "from_its_centre_to_the_untouched_film's_nearest_atom_Å": 2.13, "film's_largest_move_Å": "N 0.37", "film's_strain_energy_eV": 0.53, "film's_bonds_changed": "none", "gas's_atoms_from_its_centre_Å": "N 0.02 -0.55 -0.04; N -0.02 0.55 0.04", "film's_atoms_within_4_Å_of_that_centre": "N 2.28 0.44 -0.90; N -2.12 -0.57 1.31; N -1.36 0.81 -2.36; N -0.07 -0.72 2.82; B -1.33 -1.23 2.34; B 1.95 0.75 -2.21; B -2.73 -1.35 0.28; B -2.58 0.65 -1.53; N -2.90 -0.77 -1.05; B 2.78 1.64 -0.36; B -2.44 0.55 2.09; B -0.21 0.68 3.20; N 2.30 -2.13 -1.03; N -1.42 1.39 2.66; B 3.03 -0.85 -1.21; N 1.13 1.89 -2.61; B -0.33 1.85 -2.88; B 1.08 -1.60 3.05; N 2.12 2.91 -0.49; B -1.43 -0.20 -3.40; B 2.50 -2.73 0.26; B -2.80 -1.81 -2.06; N -2.71 -2.80 0.56; B 1.57 3.16 -1.81"}}, "barrier_to_diffusion_eV": {"r²SCAN+rVV10": 1.31, "rev-vdW-DF2": 1.28, "PBE0-D3(BJ)": 1.26, "r²SCAN": 1.32}, "the_step_across_that_top_in_r²SCAN+rVV10": {"gas's_move_Å": 6.0, "film's_largest_move_Å": 0.3, "smallest_ring_found_that_the_gas_passes_through": "B₈N₈", "larger_ring_found_around_the_gas_at_the_top": "B₉N₉", "top_above_the_minima_on_its_two_sides,_at_the_relaxations'_settings_eV": [0.82, 1.18]}}}, "notes_on_the_results": {"doubts": ["The gas broke up or bonded to the film in 90 of the learned potential's 822 relaxations to a site, and in r²SCAN+rVV10's runs at 1 of 20 sites and tops. Those runs are left out. Many starts force it into tight places, so that share isn't a likelihood. Such a reaction could hold it more tightly, or carry it through in another form. A path also has to go round any hop in which it reacts, which can make the barrier far higher.", "There is no value in cell 1. r²SCAN+rVV10 was run at 2 of the proposed tops, which left no path whose highest top it had converged. The gas reacted at 1.", "There is no value in cell 3. The learned potential found no endless path on which the gas that it was shown stays whole, so DFT had none to try.", "A cell with no path may be one of the higher ones, which would leave the medians too low."]}, "run_times": ["r²SCAN+rVV10 relaxation and vibrations of the free gas, in VASP (2 atoms): 443 s on 16 vCPUs (Intel Xeon).", "single points in r²SCAN+rVV10, then rev-vdW-DF2, then r²SCAN, then PBE0-D3(BJ), in VASP, 14 runs (2 to 134 atoms): 156 to 1,982 s each on 16 vCPUs (AMD EPYC, Intel Xeon).", "r²SCAN+rVV10 relaxation of the film alone, in VASP, 7 runs (132 atoms): 158 to 430 s each on 16 vCPUs (AMD EPYC, Intel Xeon).", "the search for sites and paths with the learned potential PET-MAD-S 1.6, 5 runs (134 atoms): 1,974 to 4,678 s each on 16 vCPUs (AMD EPYC, Intel Xeon).", "r²SCAN+rVV10 relaxation of the gas at a site, in VASP, 13 runs (134 atoms): 167 to 774 s each on 16 vCPUs (AMD EPYC, Intel Xeon).", "r²SCAN+rVV10 search for the saddle at a top, in VASP, 8 runs (134 atoms): 312 to 965 s each on 16 vCPUs (AMD EPYC, Intel Xeon).", "single points in r²SCAN+rVV10, in VASP, 8 runs (132 atoms): 164 to 357 s each on 16 vCPUs (AMD EPYC, Intel Xeon).", "r²SCAN+rVV10 vibrations of the gas in the held film, in VASP, 8 runs (134 atoms): 615 to 990 s each on 16 vCPUs (AMD EPYC, Intel Xeon).", "r²SCAN+rVV10 relaxations from both sides of the highest top, in VASP, 4 runs (134 atoms): 883 to 2,033 s each on 16 vCPUs (AMD EPYC, Intel Xeon)."]}